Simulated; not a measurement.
{"formula": "SrPtAl3", "space_group": "Pnma", "property": "optical response and colour of a metal", "method": {"name": "r²SCAN", "program": "dft", "known_error": "In our tests on 21 metals, its reflectance near 633 nm missed the measured one by 4 percentage points in the median, but by 19 to 28 in copper, TiN and AuAl₂, and in an earlier test by 38 in VN."}, "notes": ["The spectrum is that of independent particles, without local fields or spin–orbit coupling. The free electrons' damping isn't calculated, but taken as 0.1 eV. The transitions between bands are smeared by 0.1 eV, and their lifetimes, which would smooth peaks and dips, are left out.", "A reflectance is a flat surface's at normal incidence, and the colour is that of its mirror reflection in daylight. They and ε are means over polarisations. The film is free-standing and has that mean ε, and the sunlight is AM1.5G. The sphere is far smaller than the wavelength, and a value for a range is a mean over photon energy. The dip is the lowest clear local minimum from 390 to 750 nm, and its place is only rough.", "The lowest plasmon is taken as the first energy at which ε₁ rises through zero with an ε₂ under 2, or under 5 if that zero is sharp. The strongest peak of energy loss can lie far higher. Over 8 eV ε₁ often grazes zero, so the plasmon can be many eV wide, and another zero could have counted. Its energy hasn't been tested against measurement."], "caution": "The crystal's structure or ground state is in some doubt; see the notes after the results.", "structure": {"cell": {"a": 8.434, "b": 4.283, "c": 11.324}, "sites": [["Sr", "4c", 0.181, 0.25, 0.0097], ["Pt", "4c", 0.1082, 0.25, 0.3583], ["Al", "4c", 0.0544, 0.25, 0.5844], ["Al", "4c", 0.3529, 0.25, 0.7261], ["Al", "4c", 0.3812, 0.25, 0.275]], "relaxed_in": "r²SCAN", "starting_structure": "a calculated one from the Alexandria database"}, "values": {"unscreened_plasma_energy_of_free_electrons_eV": 3.58, "least_unscreened_plasma_energy_over_polarisations_eV": 2.76, "polarisation_of_plasmon_and_onset": "along b", "lowest_plasmon_eV": 14.01, "interband_onset_eV": null, "reflectance_percent": {"450 nm": 47, "550 nm": 49, "633 nm": 50, "650 nm": 51}, "permittivity_at_633_nm": {"ε1": -1.3, "ε2": 17}, "dip_in_reflectance": {"wavelength_nm": 440, "reflectance_percent": 47}, "interband_ε2": {"0.5 eV": 37, "0.75 eV": 46, "1 eV": 34, "1.25 eV": 26, "1.5 eV": 20, "2 eV": 16, "3 eV": 14, "5 eV": 6.4}, "plasmonic_quality_−ε1/ε2_at_633_nm": 0.08, "colour_CIELAB": {"L*": 76, "a*": 0, "b*": 2, "C*": 2}, "sunlight_absorbed_by_an_opaque_piece_percent": 43, "daylight_through_a_10_nm_film_percent": 29, "width_of_hyperbolic_range_eV": 0.0, "absorption_of_a_small_sphere_in_water_um2_per_um3": {"400 to 700 nm": 17, "700 to 1350 nm": 6.6}, "mean_interband_ε2_from_800_to_2500_nm": 33}, "ground_state": {"method": "r²SCAN", "program": "dft", "energy_above_hull_meV_per_atom": 76, "magnetic_order": "none"}, "notes_on_the_results": {"notes": ["The free electrons' plasma energy is 3.58 eV (3.2 along a, 4.6 along b and 2.8 along c). The plasmon is given for light polarised along b, where the crystal conducts best. That polarisation's ε₁ first rises through zero at 2.06 eV, but with an ε₂ of 10 that is too damped to count as a plasmon. The lowest zero that is sharp, or has little loss, is the plasmon at 14.01 eV.", "For light polarised along b, the ε₂ of the transitions between bands is already over 1 at 0.3 eV, the lowest energy that is looked at, so no onset is given. A clear window, in which it stays under 1 just above the plasmon, is looked for only where the plasmon lies under 5 eV.", "At 633 nm, by axis, ε is −5.6 + 27i along a, −0.99 + 11i along b and 2.8 + 13i along c. Depending on the polarisation, it reflects 62% along a, 46% along b and 44% along c, a contrast of 18 points.", "The absorption of a small sphere of it in water has no strong, clear peak between 0.5 and 5 eV, but rises to 83 μm² per μm³ by 5 eV. The sphere's plasmon needs ε₁ near −3.5 and a small ε₂.", "From 1.74 eV to 3.29 eV, ε₁ is negative for one polarisation and positive for another, and that is the widest of several such stretches. But to count as hyperbolic it has to be larger in size than ε₂ in both, and no such range is 0.05 eV wide. Within that stretch it comes nearest at 2.16 eV, where ε is −8.4 + 21i along a, 0.86 + 10i along b and 4.3 + 14i along c.", "The remaining notes are on the crystal's structure and ground state.", "Another structure of this formula, one from OQMD in space group I4mm, lies 10 meV per atom below the crystal."]}, "run_times": {"this_property": ["r²SCAN single point with independent-particle optics (20 atoms, 144 k-points, 72-point k-mesh for the optics, 233 bands, k·p interpolation between the k-points): 1.9 min on 16 vCPUs (Intel Xeon)."]}}